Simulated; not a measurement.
{"formula": "Ge2IBr3", "space_group": "C2/m", "property": "effective masses", "method": {"name": "r²SCAN+rVV10 without spin–orbit coupling or phonons, as the bare bands' conductivity masses, averaged over each edge's carriers at 300 K", "program": "The DFT code and BoltzTraP2 26.3.1", "known_error": "In our tests against HSE06 with spin–orbit coupling, r²SCAN's mean masses were 8% off for the electrons of 12 semiconductors and 13% off for the holes of nine, which were mostly too light."}, "notes": ["The layers lie in the bc plane.", "A carrier's mass is the harmonic mean over directions.", "The distance to the next band is the least at one k-point, among the states within 0.1 eV of the edge.", "Spin–orbit coupling on its heavy atoms can change the masses markedly.", "Coordinates of k are in the reciprocal axes of the conventional cell.", "The remaining notes are on the crystal's structure and ground state.", "The gap of a halide in r²SCAN+rVV10 is typically 25 to 35% too narrow, by our tests."], "structure": {"cell": {"a": 17.557, "b": 4.058, "c": 14.27, "beta": 131.95}, "sites": [["Ge", "4i", 0.2458, 0, 0.3764], ["Ge", "4i", 0.2344, 0, 0.8669], ["I", "4i", 0.3832, 0, 0.8142], ["Br", "4i", 0.1308, 0, 0.9425], ["Br", "4i", 0.1282, 0, 0.4271], ["Br", "4i", 0.3809, 0, 0.3044]], "relaxed_in": "r²SCAN+rVV10", "starting_structure": "a calculated one from the Alexandria database"}, "values": {"electron_mass_mₑ": 0.44, "electron_masses_by_direction_mₑ": {"along b": 0.29, "along c": 0.34, "normal to the bc plane": 2.4}, "electron_mass_within_layers_mₑ": 0.31, "electron_density_of_states_mass_mₑ": 0.57, "effective_density_of_conduction_states_at_300_K_per_cm3": 1.1e+19, "conduction_bottom_at": "zone-boundary point k = (1, 0, −1)", "distance_to_the_next_conduction_band_eV": 0.49, "hole_mass_mₑ": 1.7, "hole_masses_by_direction_mₑ": {"along b": 1.4, "at 16° from the normal to the ab plane": 1.7, "at 16° from a": 2.2}, "hole_mass_within_layers_mₑ": 1.6, "hole_density_of_states_mass_mₑ": 3.3, "effective_density_of_valence_states_at_300_K_per_cm3": 1.5e+20, "valence_top_at": "near k = (1, 0.11, −1)", "distance_to_the_next_valence_band_eV": 0.08}, "ground_state": {"method": "r²SCAN+rVV10", "program": "dft", "energy_above_hull_meV_per_atom": 17, "magnetic_order": "none"}, "run_times": {"this_property": ["r²SCAN+rVV10 single point with band energies, 6 runs (12 atoms, 36 k-points): from 5 s (bands at 43 k-points) to 40 s (bands at 320 k-points) on 16 vCPUs, summing to 92 s.", "r²SCAN+rVV10 single point with band energies (12 atoms, 36 k-points, bands at 1 k-point): 10 s on 4 vCPUs (Intel Xeon).", "BoltzTraP2, band interpolation and Boltzmann transport (12 atoms, 6 bands, 719 irreducible k-points): 26 s on 4 vCPUs (AMD EPYC).", "Together these used 27 vCPU-minutes."]}}